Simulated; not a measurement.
{"formula": "PbAl2Se2S2", "space_group": "Cccm", "property": "refractive index and optical absorption", "method": {"name": "r²SCAN with spin–orbit coupling, by independent particles, with the shift that would give HSE06's gap without the coupling, and without excitons, local fields or phonons", "program": "dft", "known_error": "In our tests it missed 15 measured gaps of compounds of Tl, Pb or Bi by 0.4 eV on average, mostly too low, and eight refractive indices were 4% too high."}, "notes": ["Each transition is smeared by 0.1 eV, which limits how well an onset is placed.", "The remaining notes are on the crystal's structure and ground state.", "The gap in r²SCAN+rVV10 is typically 20 to 30% too narrow, by our tests.", "With spin–orbit coupling a gap in r²SCAN+rVV10 is usually too narrow, so it needn't be nearer the real one than the gap without."], "structure": {"cell": {"a": 6.079, "b": 10.514, "c": 10.756}, "sites": [["Pb", "4a", 0, 0, 0.25], ["Al", "8l", 0.0076, 0.2624, 0], ["Se", "8k", 0.25, 0.25, 0.3312], ["S", "8l", 0.2301, 0.0873, 0]], "relaxed_in": "r²SCAN+rVV10", "starting_structure": "a calculated one, made by putting other elements into a structure from the Materials Project or the Crystallography Open Database and relaxing it with the learned potential PET-OMat"}, "values": {"refractive_index_at_long_wavelengths": 2.64, "electronic_permittivity": 6.97, "refractive_index_at_589_nm": 2.93, "refractive_index_at_589_nm_by_polarisation": {"along a": 2.81, "along b": 3.13, "along c": 2.86}, "birefringence_at_long_wavelengths": 0.164, "birefringence_at_589_nm": 0.318, "abbe_number": null, "onset_of_direct_absorption_at_1_per_μm_eV": 2.56, "onset_above_band_gap_eV": 0.14, "onset_of_direct_absorption_at_10_per_μm_eV": 2.81, "direct_absorption_at_589_nm_per_μm": 0, "efficiency_of_an_ideal_solar_cell_0.5_μm_thick_by_direct_absorption_percent": 11.4}, "ground_state": {"method": "r²SCAN+rVV10", "program": "dft", "energy_above_hull_meV_per_atom": 17, "magnetic_order": "none"}, "notes_on_the_results": {"notes": ["Every transition is moved up by 0.35 eV, which without the coupling would make the least direct gap 3.02 eV, as in HSE06. The coupling narrows r²SCAN's least direct gap by 0.60 eV, to 2.07 eV, which the shift makes 2.42 eV. It narrows r²SCAN's band gap by 0.60 eV, and the same change turns the 3.02 eV in HSE06 into 2.42 eV.", "Some polarisation reaches 1 per μm at 2.53 eV, and at 2.63 eV all of them do, a spread of 0.10 eV. By axis, it is first reached at 2.58 eV along a, 2.53 eV along b and 2.63 eV along c.", "Up to 9 eV, the mean ε₂, smoothed by 0.1 eV, has peaks of 8.0 at 3.5 eV, 7.8 at 4.8 eV and 8.3 at 6.6 eV.", "The mean index rises by 0.4035 from 656 to 486 nm, for an Abbe number of 4.8, which doesn't count, since the crystal absorbs at or near those wavelengths.", "Sunlight (AM1.5G) offers 7.2 mA/cm² above the band gap of 2.42 eV, of which a film 500 nm thick on a mirror, with no reflection at its front, absorbs 5.9. With only the radiative loss of a perfect absorber with that gap, a film's efficiency would be 11.4%.", "Without the coupling, by the same functional and shift, absorption would reach 1 per μm at 3.27 eV, which is 0.25 eV above its band gap of 3.02 eV; the spread between polarisations would be 0.15 eV; the index at 589 nm would be 2.77; the Abbe number would be 10.0; a film's efficiency would be 2.4%."]}, "run_times": {"this_property": ["r²SCAN single point, 2 runs (14 atoms): 6 s (32 k-points) and 13 s (108 k-points) on 4 vCPUs (AMD EPYC).", "r²SCAN single point with band energies (14 atoms, 32 k-points, bands at 56 k-points): 7 s on 16 vCPUs (AMD EPYC).", "r²SCAN single point with band energies (14 atoms, 32 k-points, bands at 4 k-points): 9 s on 4 vCPUs (AMD EPYC).", "HSE06 single point with band energies (14 atoms, 32 k-points, bands at 4 k-points): 13 s on 16 vCPUs (Intel Xeon).", "r²SCAN+SOC single point with band energies (14 atoms, 32 k-points, with a search for the band edges over many further k-points): 11 s on 16 vCPUs (AMD EPYC).", "r²SCAN+SOC single point with independent-particle optics (14 atoms, 75 k-points, 2,025-point k-mesh for the optics, 254 bands): 8.8 min on 16 vCPUs (AMD EPYC).", "r²SCAN single point with independent-particle optics (14 atoms, 75 k-points, 2,025-point k-mesh for the optics, 127 bands): 46 s on 16 vCPUs (AMD EPYC).", "r²SCAN single point with independent-particle optics (14 atoms, 48 k-points, 24-point k-mesh for the optics, 127 bands, k·p interpolation between the k-points): 62 s on 4 vCPUs (AMD EPYC).", "Together these used 2.8 vCPU-hours."]}}